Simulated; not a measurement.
{"subject": "A step of wet etching: the Hf–N bond of Hf(OH)₃–NHHf(OH)₃, attacked in water by OH⁻, with 3 further water molecules", "context": "The cluster is a free molecule that stands for one site of the oxidised surface of a nitride of Hf, with no lattice to hold it. A metal starts with at most four neighbours here, fewer than it has in many solids, and so may react far more easily than its film. Its levels include its uptake of water, which is taken to be fast, so they aren't like for like with a nonmetal's. It can take up only the case's own few waters, which it shares with any second metal, so it may still have too few. The etchant is met in TMAH, KOH and ammonia baths. Clusters and etchants are crossed systematically, so this needn't be a workable etch, and one step's rate isn't a film's etch rate.", "cluster_smiles": "[OH][Hf]([OH])([OH])[NH:2][Hf:1]([OH])([OH])[OH]", "etchant_smiles": "[OH-:3]", "numbered_atoms": "1 is the centre, 2 leaves it, and 3 or an atom like it attacks. Protons on N, O, S and halogens are free to move, so the names are of the starting forms.", "total_charge": -1, "method": {"search": "A learned potential (OrbMol-v2), with a correction for the solvent that we fitted to DFT, searched at random for the complexes, intermediates and saddles, with protons passing directly or by way of the other molecules. It kept only paths on which the named etchant breaks the named bond, though a water may bind the centre too, and which leave the cluster's other bonds whole. So an attack by another of the molecules, on another bond or on a capping group may be faster. It also left out structures with a further bridge to a metal, which can be much lower. Most of that search ran on a quicker network that we taught to copy the potential, which then refined the lowest. A second search tried more of the waters on each metal, and other ways of sharing them and their protons, at the minima and saddles of the likelier paths, and a third did so again at those that then seemed to decide the barrier. DFT converged those that seemed clearly lower, and ωB97M-V chose among them. B3LYP-D4 binds each of a metal's ligands about 10 kJ/mol more weakly than ωB97M-V. That, and its liking for H₃O⁺, were then allowed for in choosing those forms, the paths and the side wells. All structures are closed shells, so no path by way of radicals, or of the solid's own electrons and holes, was searched.", "structures_and_vibrations": "B3LYP-D4 in PySCF, in a C-PCM continuum of water with SMD's radii (but at least 2 Å for metals), then converged the lowest candidates, followed each saddle downhill to both its ends by relaxations in short steps, and gave the vibrations, by differences of its forces. Its basis is def2-SVP on H to F, and def2-TZVP on heavier atoms without the main groups' f functions, with diffuse functions on N, chalcogens and halogens. Every structure, vibration and energy here is from DFT or beyond. ", "energies": "Final energies are single points by PySCF, in the def2-TZVPD basis with density fitting, in SMD's continuum of water at 25 °C, with SMD18's radii for Br and I and at least 2 Å for each metal. Elements past Kr have def2's scalar-relativistic core potentials, and there is no other relativity, no spin–orbit coupling and no counterpoise correction. The second continuum is C-PCM, with 1.2 times the van der Waals radii (1.32 Å for H, and at least 2.4 Å for metals) and no surface tensions. The values in a vacuum are on the same structures. There most ions with two or more negative charges don't bind their last electrons, which only the basis holds in. CCSD(T) is a composite estimate of its basis limit in a vacuum, with ωB97M-V's solvation energy added: Hartree–Fock in quadruple zeta, MP2's correlation extrapolated from triple and quadruple zeta (both by PySCF), and Psi4's DLPNO-CCSD(T) less its local MP2 in triple zeta, with its normal cut-offs, but for a tight one on pairs and looser ones on triples. The bases are jun-cc-pV(n+d)Z for H, B to F and Al to Cl, cc-pwCVnZ for the d block, and aug-cc-pwCVnZ less its highest diffuse shell for the heavier p block, with core potentials from Cu on. The d block's outer cores and the heavier p block's d shells are correlated, and other cores are frozen. On 14 small reactions of ours, the local approximation was 0.014 eV (0.6% of their mean size) from canonical CCSD(T) on average, and at most 0.04 eV (3%), and bound every complex a little too weakly.", "charges_and_bond_orders": "Charges, Wiberg's bond orders (both in intrinsic atomic orbitals) and frontier levels are ωB97M-V's in SMD. Atoms are numbered by their lines in that point's own structure, and angles are in degrees.", "free_energies": "A free energy adds to each method's energy the zero-point and thermal terms of a rigid rotor and harmonic oscillator, with Grimme's free-rotor entropy for soft modes, at 1 mol/L. Each state is the lowest arrangement that was found for it, with no symmetry number or entropy of conformers, so values are for one bond. Changes of conformer and of hydrogen bonds, the moves of protons away from an intermediate's centre or within the reactants' and products' complexes, and a metal's uptake of water are all taken to be fast.", "barriers_and_rates": "The barrier is the largest rise in free energy along the path, from the separate reactants, their complex, or any intermediate that is reached before that rise's top. B3LYP-D4, with estimated thermal terms, judges which minima off the path are so reached. But where such a minimum seemed deep enough to raise the barrier, and its way in lay within about 30 kJ/mol of that top, ωB97M-V at 25 °C settles it for all methods. Every method's barrier is along the path that is lowest by ωB97M-V, which needn't be its own lowest. Rates are Eyring's, with no tunnelling or recrossing. The continuum is that of pure water at 25 °C at every temperature, which is a rough stand-in for a hot or concentrated bath, and its own entropy is counted in the energy. Bringing molecules together costs a gas's entropy here, so a barrier from the separate reactants probably grows too fast with temperature, by roughly 15 kJ/mol in 100 K, and these rates give no reliable activation energy."}, "known_errors": "These calculations missed their check against measurements, in every method. On 31 measured rates of molecules in water, ωB97M-V's barriers are 13 kJ/mol (17%) off on average, which is over a hundredfold in rate. It orders 49 of 53 clearly different pairs of molecules' rates rightly, but its differences are about as far off as the measured ones are large. Against 19 etch rates of Si, Ge and their compounds, each taken as one site's barrier, it's 27 kJ/mol (30%) off, and orders only 16 of 21 clear pairs rightly, so it doesn't predict selectivities. Its 22 activation energies are 30 kJ/mol (51%) too low on average. No molecule tested an oxidation, fluoride's attack on Si, or any bond of Si or Ge but Si–O, and nothing tested HfO₂, ZrO₂, a low-k film or any III–V compound but AlN. For metals, ωB97M-V's barriers are 15 kJ/mol (29%) too low on average for eight exchanges on dissolved Al and Ga. Against nine etch rates of metals' oxides they are 44 (54%) too low, and order only 8 of 14 clear pairs rightly. Water's own path also runs in such a bath, so a barrier above water's doesn't mean that this etchant slows the step. In our own tests, three new searches in place of the one, with an earlier and less thorough way of following them up, moved 102 barriers by 4 kJ/mol (6%) on average, 13 of them by over 10, and by at most 26. Converging and vibrating the structures again in a triple-zeta basis on every atom moved 21 smaller cases' barriers by 1.2 kJ/mol (1.4%) on average, and by at most 4. The forces leave out the grid's response. Adding it, on a finer grid, moved 34 structures' free energies by 0.3 kJ/mol on average (0.4% of a typical barrier), and by at most 3.", "separate_reactants": {"about": "The zero of every level is the cluster alone at 1 mol/L, and the etchant together with its waters at 1 mol/L, each in the continuum. Its metal has taken up no more water there, so the other levels include any that it then binds.", "cluster": {"centre": "Hf6", "centre's_charge": 1.81, "centre's_neighbours": [{"atoms": "Hf6–N5", "group": "NH(Hf), which leaves", "length_ang": 2.059, "bond_order": 0.9, "charge": -1.08, "hydrogen_bonds_accepted": 0}, {"atoms": "Hf6–O7", "group": "OH", "length_ang": 1.986, "bond_order": 0.88, "charge": -0.89, "hydrogen_bonds_accepted": 0, "angle_from_the_leaving_atom": 102}, {"atoms": "Hf6–O8", "group": "OH", "length_ang": 2.0, "bond_order": 0.86, "charge": -0.87, "hydrogen_bonds_accepted": 0, "angle_from_the_leaving_atom": 110}, {"atoms": "Hf6–O9", "group": "OH", "length_ang": 2.008, "bond_order": 0.83, "charge": -0.89, "hydrogen_bonds_accepted": 0, "angle_from_the_leaving_atom": 111}], "highest_filled_eV": -9.522, "lowest_empty_eV": 0.523}, "etchant_with_its_waters": {"molecules": "OH⁻ + 3 H₂O", "highest_filled_eV": -9.85}}, "mechanism": "hydrolysis, in which the metal's uptake of water isn't counted as a step of its own", "lowest_path_found": [{"point": "the reactants' complex", "molecules": "Hf₂H₁₄NO₁₀⁻", "free_energy_at_25_C_kJ_per_mol": {"ωB97M-V": -211.4, "PBE0-D3(BJ)": -173.1, "r²SCAN-D4": -196.5, "LC-ωPBE-D3(BJ)": -208.0, "ωB97M-V in C-PCM": -261.2}, "energy_without_thermal_terms_by_ωB97M-V_kJ_per_mol": -297.1, "centre": "Hf6", "centre's_charge": 1.69, "centre's_neighbours": [{"atoms": "Hf6–N5", "group": "NH₂(Hf), which leaves", "length_ang": 2.286, "bond_order": 0.46, "charge": -1.0, "hydrogen_bonds_accepted": 0}, {"atoms": "Hf6–O7", "group": "OH", "length_ang": 2.037, "bond_order": 0.79, "charge": -0.89, "hydrogen_bonds_accepted": 0, "angle_from_the_leaving_atom": 99}, {"atoms": "Hf6–O8", "group": "OH", "length_ang": 2.127, "bond_order": 0.57, "charge": -0.87, "hydrogen_bonds_accepted": 1, "angle_from_the_leaving_atom": 84}, {"atoms": "Hf6–O9", "group": "OH", "length_ang": 2.046, "bond_order": 0.78, "charge": -0.9, "hydrogen_bonds_accepted": 0, "angle_from_the_leaving_atom": 162}, {"atoms": "Hf6–O10", "group": "OH₂", "length_ang": 2.308, "bond_order": 0.32, "charge": -0.74, "hydrogen_bonds_accepted": 0, "angle_from_the_leaving_atom": 79}, {"atoms": "Hf6–O11", "group": "OH", "length_ang": 2.073, "bond_order": 0.7, "charge": -0.94, "hydrogen_bonds_accepted": 0, "angle_from_the_leaving_atom": 86}]}, {"point": "saddle 1", "what": "Between the two ends of its descents, Hf6–N5 breaks.", "unstable_mode_per_cm": "94i", "that_mode_mostly_changes": ["N5–Hf6"], "free_energy_at_25_C_kJ_per_mol": {"ωB97M-V": -151.4, "PBE0-D3(BJ)": -120.6, "r²SCAN-D4": -144.8, "LC-ωPBE-D3(BJ)": -145.0, "ωB97M-V in C-PCM": -194.7}, "energy_without_thermal_terms_by_ωB97M-V_kJ_per_mol": -239.5, "centre": "Hf6", "centre's_charge": 1.74, "centre's_neighbours": [{"atoms": "Hf6–N5", "group": "NH₂(Hf), which leaves", "length_ang": 3.35, "bond_order": 0.06, "charge": -1.01, "hydrogen_bonds_accepted": 1}, {"atoms": "Hf6–O7", "group": "OH", "length_ang": 2.021, "bond_order": 0.83, "charge": -0.88, "hydrogen_bonds_accepted": 0, "angle_from_the_leaving_atom": 173}, {"atoms": "Hf6–O8", "group": "OH", "length_ang": 2.027, "bond_order": 0.78, "charge": -0.92, "hydrogen_bonds_accepted": 0, "angle_from_the_leaving_atom": 63}, {"atoms": "Hf6–O9", "group": "OH", "length_ang": 2.103, "bond_order": 0.6, "charge": -0.87, "hydrogen_bonds_accepted": 1, "angle_from_the_leaving_atom": 71}, {"atoms": "Hf6–O10", "group": "OH", "length_ang": 2.056, "bond_order": 0.75, "charge": -0.91, "hydrogen_bonds_accepted": 0, "angle_from_the_leaving_atom": 86}, {"atoms": "Hf6–O11", "group": "OH", "length_ang": 2.116, "bond_order": 0.58, "charge": -0.88, "hydrogen_bonds_accepted": 1, "angle_from_the_leaving_atom": 87}]}, {"point": "the products' complex", "molecules": "HfH₉NO₅ + HfH₅O₅⁻", "free_energy_at_25_C_kJ_per_mol": {"ωB97M-V": -234.8, "PBE0-D3(BJ)": -204.2, "r²SCAN-D4": -227.8, "LC-ωPBE-D3(BJ)": -231.1, "ωB97M-V in C-PCM": -279.1}, "energy_without_thermal_terms_by_ωB97M-V_kJ_per_mol": -321.7, "centre": "Hf6", "centre's_charge": 1.75, "centre's_neighbours": [{"atoms": "Hf6–N5", "group": "NH₃(Hf), which leaves", "length_ang": 6.259, "bond_order": 0, "charge": -0.8, "hydrogen_bonds_accepted": 0}, {"atoms": "Hf6–O7", "group": "OH", "length_ang": 2.068, "bond_order": 0.67, "charge": -0.9, "hydrogen_bonds_accepted": 1}, {"atoms": "Hf6–O8", "group": "OH", "length_ang": 2.123, "bond_order": 0.57, "charge": -0.88, "hydrogen_bonds_accepted": 1}, {"atoms": "Hf6–O9", "group": "OH", "length_ang": 2.057, "bond_order": 0.75, "charge": -0.92, "hydrogen_bonds_accepted": 0}, {"atoms": "Hf6–O10", "group": "OH", "length_ang": 1.994, "bond_order": 0.86, "charge": -0.92, "hydrogen_bonds_accepted": 0}, {"atoms": "Hf6–O11", "group": "OH", "length_ang": 2.061, "bond_order": 0.73, "charge": -0.93, "hydrogen_bonds_accepted": 0}], "imaginary_modes_counted_as_real_per_cm": ["17i"]}], "barrier": {"at_25_C_kJ_per_mol": {"ωB97M-V": 60.1, "PBE0-D3(BJ)": 52.5, "r²SCAN-D4": 51.7, "LC-ωPBE-D3(BJ)": 63.0, "ωB97M-V in C-PCM": 66.5}, "range_over_the_methods_kJ_per_mol": 14.8, "that_range_as_percent_of_ωB97M-V's_barrier": 25, "by_ωB97M-V_it_runs": "from the reactants' complex to saddle 1", "its_parts_by_ωB97M-V_kJ_per_mol": {"energy_in_a_vacuum": 65.8, "the_continuum": -8.2, "zero_point_energy": 1.3, "thermal_enthalpy": -2.6, "minus_T_times_entropy": 3.9}, "the_same_rise_by_the_structures'_B3LYP-D4_kJ_per_mol": 49.2}, "rates": [{"celsius": 25, "barrier_by_ωB97M-V_kJ_per_mol": 60.1, "log10_of_the_rate_per_second_with_1_mol_per_L_of_etchant": {"ωB97M-V": 2.3, "PBE0-D3(BJ)": 3.6, "r²SCAN-D4": 3.7, "LC-ωPBE-D3(BJ)": 1.7, "ωB97M-V in C-PCM": 1.1}}, {"celsius": 80, "barrier_by_ωB97M-V_kJ_per_mol": 60.9, "log10_of_the_rate_per_second_with_1_mol_per_L_of_etchant": {"ωB97M-V": 3.9, "PBE0-D3(BJ)": 5.0, "r²SCAN-D4": 5.1, "LC-ωPBE-D3(BJ)": 3.4, "ωB97M-V in C-PCM": 2.9}}], "net_reaction": {"about": "That bond's reaction with the neutral reagent, between separate molecules in the continuum with no explicit water, each at 1 mol/L but for water, which is pure. Against eight measured equilibria, ωB97M-V's net reactions are 28 kJ/mol (109%) too favourable for the four in which HF replaces a borate's OH, and 6 (47%) off on average for the rest.", "smiles": "O + [OH][Hf]([OH])([OH])[NH][Hf]([OH])([OH])[OH] >> [NH2][Hf]([OH])([OH])[OH] + [OH][Hf]([OH])([OH])[OH]", "free_energy_at_25_C_kJ_per_mol": {"ωB97M-V": -64.7, "PBE0-D3(BJ)": -59.8, "r²SCAN-D4": -63.0, "LC-ωPBE-D3(BJ)": -66.5, "CCSD(T)": -59.2, "ωB97M-V in C-PCM": -67.6}, "energy_without_thermal_terms_by_ωB97M-V_kJ_per_mol": -34.8}, "starts_in_the_search": 12044, "series": ["M(OH)₃–NHM(OH)₃, in which what changes is the element M", "Hf(OH)₃–NHHf(OH)₃ with each etchant"], "structures_ang": {"the separate cluster": ["O 2.232 0.226 0.651", "Hf 1.220 0.560 -1.059", "O 1.689 -0.784 -2.447", "O 1.539 2.410 -1.740", "N -0.755 0.407 -0.520", "Hf -1.513 -0.475 1.179", "O 0.118 -0.719 2.287", "O -2.917 0.690 1.996", "O -2.389 -2.227 0.737", "H 3.111 -0.177 0.692", "H 1.105 -1.421 -2.881", "H 1.781 2.649 -2.646", "H -1.417 0.943 -1.093", "H 0.967 -0.441 1.878", "H -2.789 1.306 2.732", "H -1.982 -2.946 0.234"], "the reactants' complex": ["O -2.723 2.405 -0.372", "Hf -0.896 1.757 -0.999", "O 0.270 2.153 0.745", "O 1.079 0.863 -1.790", "N -1.173 -0.213 0.159", "Hf 0.289 -1.862 0.767", "O -0.788 -3.475 0.143", "O 1.044 -1.598 -1.204", "O 1.967 -2.835 1.418", "O 1.494 0.014 1.365", "O -0.618 -1.793 2.630", "O -1.592 0.900 -2.725", "O -0.326 3.574 -1.754", "H -3.391 1.814 0.002", "H 0.838 2.935 0.725", "H 1.859 1.249 -1.363", "H -1.926 -0.702 -0.338", "H -1.368 -3.946 0.756", "H 1.814 -2.110 -1.487", "H 2.797 -2.419 1.685", "H 1.802 0.043 2.282", "H 1.130 -0.152 -1.599", "H -0.204 -2.209 3.398", "H -1.051 0.389 -3.341", "H 1.041 0.920 1.166", "H -1.602 0.073 1.045", "H 0.234 4.227 -1.315"], "saddle 1": ["O -0.731 3.527 -1.326", "Hf 0.062 2.191 0.001", "O 0.940 0.810 1.630", "O 1.885 3.087 0.042", "N 0.551 0.697 -1.451", "Hf 0.369 -2.454 -0.327", "O 0.518 -4.362 0.321", "O 2.212 -1.623 -0.475", "O -1.578 -1.684 -0.532", "O 0.257 -2.993 -2.307", "O 0.155 -1.635 1.612", "O -0.912 3.076 1.600", "O -1.743 0.793 0.118", "H -1.153 4.337 -1.010", "H 0.625 -0.166 1.652", "H 2.605 2.771 0.606", "H -0.115 0.097 -1.939", "H 0.551 -4.525 1.275", "H 2.083 -0.692 -0.745", "H -1.996 -1.825 -1.392", "H -0.546 -3.112 -2.830", "H 0.855 1.148 2.534", "H -0.718 -1.661 2.030", "H -1.495 2.662 2.249", "H -2.298 0.856 0.909", "H 1.318 0.878 -2.102", "H -1.699 -0.198 -0.141"], "the products' complex": ["O 1.571 0.334 -0.648", "Hf 0.222 2.030 0.088", "O -1.252 0.860 -0.620", "O 0.084 1.194 1.981", "N 0.549 2.740 -2.191", "Hf -0.842 -2.671 0.632", "O -1.814 -1.855 -1.001", "O 0.898 -2.117 -0.451", "O -2.580 -3.491 1.365", "O -0.581 -1.448 2.185", "O 0.094 -4.501 0.773", "O 2.039 2.922 0.448", "O -0.895 3.708 0.341", "H 2.508 0.389 -0.409", "H -1.444 -0.080 -0.822", "H 0.726 1.452 2.657", "H 1.155 2.098 -2.708", "H -2.779 -1.926 -1.006", "H 1.697 -2.653 -0.359", "H -3.027 -4.281 1.034", "H -0.324 -0.493 2.118", "H 2.943 2.606 0.328", "H -0.376 -5.193 1.259", "H -0.331 2.792 -2.711", "H 1.300 -0.659 -0.570", "H 0.982 3.665 -2.258", "H -0.524 4.577 0.546"]}, "run_times": ["search by a learned potential (OrbMol-v2) plus a model of solvation (27 atoms): 680 s on 32 vCPUs (Intel Xeon).", "convergence of saddles, with the descents to their ends, by B3LYP-D4 in C-PCM water, in PySCF, 2 runs (27 atoms): 1,004 to 1,078 s each on 16 vCPUs (AMD EPYC, Intel Xeon).", "relaxation of the lowest candidates by B3LYP-D4 in C-PCM water, in PySCF, 4 runs (27 atoms): 633 to 1,209 s each on 16 vCPUs (AMD EPYC, Intel Xeon).", "search by a learned potential (OrbMol-v2) plus a model of solvation, 7 runs (10 to 27 atoms): 53 to 1,131 s each on 16 vCPUs (AMD EPYC, Intel Xeon).", "vibrations by B3LYP-D4 in C-PCM water, in PySCF, 3 runs (27 atoms): 669 to 711 s each on 32 vCPUs (AMD EPYC).", "def2-TZVPD single points in PySCF, in four functionals in SMD water, and in ωB97M-V also in C-PCM and a vacuum, 6 runs (27 atoms): 769 to 875 s each on 8 vCPUs (AMD EPYC, Intel Xeon).", "relaxation of the lowest candidates by B3LYP-D4 in C-PCM water, in PySCF (16 atoms): 346 s on 8 vCPUs (AMD EPYC).", "vibrations by B3LYP-D4 in C-PCM water, in PySCF (16 atoms): 328 s on 16 vCPUs (AMD EPYC).", "relaxation of the lowest candidates by B3LYP-D4 in C-PCM water, in PySCF, 5 runs (3 to 11 atoms): 17 to 279 s each on 4 vCPUs (AMD EPYC).", "vibrations by B3LYP-D4 in C-PCM water, in PySCF, 5 runs (3 to 11 atoms): 7 to 259 s each on 4 vCPUs (AMD EPYC, Intel Xeon).", "search by a learned potential (OrbMol-v2) plus a model of solvation, 3 runs (3 to 10 atoms): 10 to 290 s each on 4 vCPUs (AMD EPYC).", "def2-TZVPD single points in PySCF, in four functionals in SMD water, and in ωB97M-V also in C-PCM and a vacuum, 6 runs (3 to 16 atoms): 18 to 563 s each on 4 vCPUs (AMD EPYC)."]}